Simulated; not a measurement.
{"formula": "CrGeSe4", "space_group": "C2/m", "property": "Bader charges", "method": {"name": "r²SCAN+rVV10, with Bader's analysis of the density", "program": "our DFT code", "known_error": "In our tests on over 100 crystals, our DFT code's and VASP's mean charges of an element differed by 0.01 e in the median, and by about 0.3 e at most, in perchlorates, where our DFT code's match a calculation with all the electrons."}, "notes": ["A Bader charge is not an oxidation state: in a salt it's usually smaller, and in an alloy it also counts how the atoms share the space.", "Our own script averages the atoms' charges, and gives any maximum of the density on a bond between two like atoms of a non-metal or metalloid to those atoms.", "Electrons between the atoms, as in an electride, count as an atom's unless the density has a maximum there.", "The remaining notes are on the crystal's structure and ground state.", "Without a U, r²SCAN+rVV10 can turn an insulating sulfide or selenide with moments into a metal, as r²SCAN did GaV₄S₈ in our tests, though most such metals had no gap in HSE06 either.", "r²SCAN+rVV10 can give a metal moments that are too large, or that the real one lacks, and can choose the wrong order."], "structure": {"cell": {"a": 12.011, "b": 3.482, "c": 6.366, "beta": 101.13}, "sites": [["Cr", "2a", 0, 0, 0], ["Ge", "2d", 0, 0.5, 0.5], ["Se", "4i", 0.124, 0, 0.3617], ["Se", "4i", 0.3782, 0, 0.126]], "relaxed_in": "r²SCAN+rVV10", "starting_structure": "a calculated one from the Alexandria database"}, "values": {"mean_charges_e": {"Cr": 1.22, "Ge": 1.0, "Se": -0.56}, "mean_basin_volumes_Å3": {"Cr": 10.2, "Ge": 13.0, "Se": 26.8}}, "ground_state": {"method": "r²SCAN+rVV10", "program": "our DFT code", "energy_above_hull_meV_per_atom": 90, "magnetic_order": "antiferromagnetic"}, "run_times": {"this_property": ["Our DFT code, r²SCAN+rVV10 single point with Bader charges (12 atoms, 384 k-points, spin-polarised): 95 s on 16 vCPUs (Intel Xeon)."]}}